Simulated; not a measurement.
{"formula": "La2ScPd4Si3", "space_group": "P-4m2", "property": "orbital make-up of the electronic states", "method": {"name": "r²SCAN, with Löwdin's projections of the states", "program": "our DFT code", "known_error": "In our tests on 61 crystals, our DFT code and VASP agreed within 0.05 eV on a centre and 1 point on a share nine times in ten, but another choice of orbitals often changes a share by 10 to 60% of itself, and typically moves a centre by 0.1 eV, or by 0.3 for an early metal's d and 0.7 for a metal's p."}, "notes": ["Our DFT code projects the states on free atoms' orbitals, made orthogonal by Löwdin's method, and our own script averages over energy, so counts and shares are approximate.", "A shell's centre is the mean energy of the middle 80% of its filled states, over all its element's atoms, and its marks are the means around their 10% and 90% points. Its count includes its share of the bonds, so a formally empty shell has one too.", "Energies are from the Fermi level, and states are counted down to −12 eV, or −17 for La 5d, Sc 3d and Si 3p. A shell may have gaps between its marks, so its centre is a mean and needn't be a level. Weight in a distant band can pull a mark far out, and the centre too.", "Densities of states are of both spins, and are converged to about 5%, except beside narrow peaks and in dips. Those at the Fermi level are averaged over about 0.1 eV, so beside a steep edge they take in its tail.", "The rest of the states lies in shells that aren't named, such as most elements' outer s, or in no orbital, as between the atoms. Most metals' empty p shells aren't projected on, so their neighbours' counts and shares take in part of that weight.", "The d shells of La and Sc are wide enough to take in part of the neighbours' states, so their weight in the filled states and at the Fermi level can be too high.", "The f shell of La is empty in the free atom, so its count is mixed in from other states, and its weight in the filled states and at the Fermi level depends much on the projection."], "values": {"filled_shells": {"La 5d": {"electrons_per_atom": 2.2, "centre_eV": -2.4, "lower_mark_eV": -6.7, "upper_mark_eV": -0.3}, "La 4f": {"electrons_per_atom": 0.2, "centre_eV": -2.07, "lower_mark_eV": -5.0, "upper_mark_eV": -0.2}, "Sc 3d": {"electrons_per_atom": 1.8, "centre_eV": -2.33, "lower_mark_eV": -5.3, "upper_mark_eV": -0.2}, "Pd 4d": {"electrons_per_atom": 9.2, "centre_eV": -3.86, "lower_mark_eV": -5.1, "upper_mark_eV": -2.3}, "Si 3p": {"electrons_per_atom": 3.0, "centre_eV": -2.98, "lower_mark_eV": -5.2, "upper_mark_eV": -0.5}}, "states_at_the_fermi_level_per_eV_per_atom": 0.73, "mean_states_per_eV_per_atom_in_ranges_from_the_fermi_level": {"−1.5 to 0 eV": 0.58, "−0.3 to 0 eV": 0.61, "0 to 0.3 eV": 0.59, "0 to 1.5 eV": 0.5}, "shares_at_the_fermi_level_percent": {"La 5d": 29, "Si 3p": 25, "Pd 4d": 17, "Sc 3d": 15, "La 4f": 3, "the rest": 10}, "states_at_the_fermi_level_per_eV_per_atom_of_its_element": {"La 5d": 1.07, "La 4f": 0.099, "Sc 3d": 1.06, "Pd 4d": 0.32, "Si 3p": 0.61}}, "structure": {"cell": {"a": 4.294, "c": 10.462}, "sites": [["La", "2g", 0, 0.5, 0.2634], ["Sc", "1a", 0, 0, 0], ["Pd", "1c", 0.5, 0.5, 0.5], ["Pd", "1d", 0, 0, 0.5], ["Pd", "2g", 0, 0.5, 0.8551], ["Si", "1b", 0.5, 0.5, 0], ["Si", "2g", 0, 0.5, 0.6213]], "relaxed_in": "r²SCAN", "starting_structure": "a calculated one from the Alexandria database"}, "ground_state": {"method": "r²SCAN", "program": "our DFT code", "energy_above_hull_meV_per_atom": 41, "magnetic_order": "none"}, "notes_on_the_results": {"notes": ["Within 1.5 eV of the Fermi level the density of states, per eV and atom and averaged over about 0.1 eV, is highest (0.92) at −0.80 eV. It stays above half of that from −1.13 to +0.83 eV. Within 1.5 eV of the Fermi level it is lowest (0.24) at +1.05 eV."]}, "run_times": {"this_property": ["Our DFT code, r²SCAN single point with density of states (10 atoms, 256 k-points, 1,575-point k-mesh for the density of states): 29 s on 16 vCPUs (AMD EPYC)."]}}